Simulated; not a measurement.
{"formula": "Sr2MnMoO6", "space_group": "P1", "property": "magnetic ordering temperature, exchange couplings and magnons", "method": {"name": "r²SCAN+U (U = 1.7 eV on Mn and 2.7 eV on Mo) fit to collinear orders' energies, with a classical Monte Carlo", "program": "The DFT code and UppASD 6.0.2", "known_error": "On oxides and fluorides with a U it was mostly too low, and came within a quarter of the measured ordering temperature for 7 of 9 in our first test but only 1 of 11 in a second, where it gave 0.1 to 2 times the measured one, and it was far too high for a ferromagnetic iodide."}, "notes": ["These values belong to the calculated collinear order, which may well not be the real one, and another order would have others.", "The couplings are from the energies of collinear orders, with the relaxed crystal held. 99 runs were made, in cells of up to 80 atoms. The k-meshes have 20 to 48 points.", "The Curie–Weiss temperature is much rougher than an ordering temperature, and can have the wrong sign where couplings compete.", "A coupling's neighbours are the number of such pairs that an atom of its first site has, on average.", "With a U the couplings and magnons may still be too strong. Classical spins order too low, which can hide that in the temperature.", "An element's sites are numbered as they come in the structure.", "The remaining notes are on the crystal's structure and ground state.", "The gap in r²SCAN+U may be too narrow, but a U on Mo or W can also open a gap in a crystal that is really a metal.", "r²SCAN+U can choose the wrong magnetic order, or give one to a crystal that really has none."], "caution": "Some of these results are doubtful; see the notes after them.", "structure": {"cell": {"a": 5.529, "b": 5.594, "c": 9.631, "alpha": 74.64, "beta": 74.27, "gamma": 60.89}, "sites": [["Sr", "1a", 0, 0, 0], ["Sr", "1a", 0.2262, 0.2871, 0.243], ["Sr", "1a", 0.4681, 0.5438, 0.4946], ["Sr", "1a", 0.7391, 0.7711, 0.7495], ["Mn", "1a", 0.1092, 0.1498, 0.6228], ["Mn", "1a", 0.6091, 0.6505, 0.1226], ["Mo", "1a", 0.377, 0.3838, 0.8697], ["Mo", "1a", 0.8402, 0.9204, 0.3746], ["O", "1a", 0.0317, 0.4432, 0.9863], ["O", "1a", 0.2071, 0.8339, 0.259], ["O", "1a", 0.2476, 0.7499, 0.7548], ["O", "1a", 0.295, 0.2562, 0.7214], ["O", "1a", 0.4298, 0.0315, 0.4733], ["O", "1a", 0.4607, 0.5205, 0.0169], ["O", "1a", 0.5368, 0.9824, 0.9843], ["O", "1a", 0.7026, 0.2965, 0.2604], ["O", "1a", 0.7614, 0.2834, 0.7676], ["O", "1a", 0.7712, 0.7678, 0.228], ["O", "1a", 0.9076, 0.0642, 0.5204], ["O", "1a", 0.9398, 0.5781, 0.4945]], "relaxed_in": "r²SCAN+U (U = 1.7 eV on Mn and 2.7 eV on Mo)", "starting_structure": "a calculated one from the Alexandria database"}, "values": {"neel_temperature_K": null, "mean_field_temperature_K": null, "curie_weiss_temperature_K": -9.6, "model_keeps_the_order": null, "magnon_bandwidth_meV": null, "mean_spins_with_what_they_induce_μB": {"Mn2": 4.0, "Mn1": 4.0, "Mo2": 1.0, "Mo1": 1.0}, "chief_couplings": [{"pair": "Mn1–Mo2", "distance_Å": 3.87, "neighbours": 1, "spins": "parallel", "J_meV": 14.1}, {"pair": "Mn1–Mo2", "distance_Å": 3.87, "neighbours": 1, "spins": "opposed", "J_meV": 5.6}, {"pair": "Mn1–Mo2", "distance_Å": 4.09, "neighbours": 1, "spins": "opposed", "J_meV": 3.5}, {"pair": "Mn1–Mo1", "distance_Å": 3.88, "neighbours": 1, "spins": "opposed", "J_meV": -21.0}, {"pair": "Mn1–Mo1", "distance_Å": 3.88, "neighbours": 1, "spins": "parallel", "J_meV": 2.5}, {"pair": "Mn1–Mo1", "distance_Å": 4.07, "neighbours": 1, "spins": "opposed", "J_meV": -5.7}, {"pair": "Mn2–Mo1", "distance_Å": 3.91, "neighbours": 1, "spins": "opposed", "J_meV": -17.0}, {"pair": "Mn2–Mo1", "distance_Å": 3.96, "neighbours": 1, "spins": "opposed", "J_meV": -14.1}, {"pair": "Mn2–Mo1", "distance_Å": 4.04, "neighbours": 1, "spins": "parallel", "J_meV": 4.7}, {"pair": "Mn2–Mo2", "distance_Å": 3.91, "neighbours": 1, "spins": "opposed", "J_meV": -8.5}, {"pair": "Mn2–Mo2", "distance_Å": 3.94, "neighbours": 1, "spins": "opposed", "J_meV": 0.7}, {"pair": "Mn2–Mo2", "distance_Å": 4.04, "neighbours": 1, "spins": "parallel", "J_meV": -5.3}, {"pair": "Mo2–Mo1", "distance_Å": 5.43, "neighbours": 1, "spins": "opposed", "J_meV": 2.0}, {"pair": "Mo2–Mo1", "distance_Å": 5.53, "neighbours": 1, "spins": "parallel", "J_meV": 1.1}, {"pair": "Mo2–Mo1", "distance_Å": 5.66, "neighbours": 1, "spins": "parallel", "J_meV": 0.6}, {"pair": "Mo2–Mo2", "distance_Å": 5.53, "neighbours": 2, "spins": "opposed", "J_meV": -6.7}, {"pair": "Mn2–Mn1", "distance_Å": 5.59, "neighbours": 1, "spins": "parallel", "J_meV": -0.8}, {"pair": "Mn2–Mn1", "distance_Å": 5.59, "neighbours": 1, "spins": "parallel", "J_meV": -0.7}, {"pair": "Mn2–Mn1", "distance_Å": 5.64, "neighbours": 1, "spins": "opposed", "J_meV": -1.3}, {"pair": "Mn2–Mn1", "distance_Å": 5.64, "neighbours": 1, "spins": "opposed", "J_meV": -1.1}, {"pair": "Mn2–Mn1", "distance_Å": 7.78, "neighbours": 1, "spins": "parallel", "J_meV": 7.8}, {"pair": "Mn2–Mn1", "distance_Å": 7.78, "neighbours": 1, "spins": "parallel", "J_meV": 5.9}, {"pair": "Mo1–Mo1", "distance_Å": 5.59, "neighbours": 2, "spins": "parallel", "J_meV": -2.6}, {"pair": "Mn2–Mn2", "distance_Å": 5.64, "neighbours": 2, "spins": "opposed", "J_meV": -1.9}]}, "ground_state": {"method": "r²SCAN+U", "program": "dft", "energy_above_hull_meV_per_atom": 23, "magnetic_order": "antiferromagnetic"}, "notes_on_the_results": {"notes": ["They are fitted to E = −Σ J e·e over pairs of unit vectors, so a positive J favours parallel spins. There are 53 couplings, out to 7.8 Å, which take in those of longer bonds. Of the couplings, 29 are too small to tell from none, and taken as none. The fit has no separate term for 4 bonds within that reach, the shortest at 6.83 Å, so their couplings are either missing or taken in by others. The fit misses the energies by 0.66 meV per spin, where those energies span 49 meV per spin. So large a misfit could hide weak couplings that matter, so the results are rough.", "All of one atom's couplings add up to: Mn2 +56.9, Mn1 +48.9, Mo2 +20.6, Mo1 +59.5 meV. In such a sum each counts as positive where it favours this order. In the model, parallel spins lie 33 meV per spin above this order, with the structure held.", "Cooled in UppASD, the model ends in a spiral or canted state, 0.37 meV per spin below this order. That gain is 1.6% of the cooled state's energy. In that state the Mn1–Mo2 pairs at 3.87 Å that are opposed in this order have a mean cosine of −0.07, and the Mn2–Mo2 pairs at 4.04 Å that are parallel in this order have a mean cosine of −0.23. The gain is under twice what the fit misses its own energies by, so it doesn't show which state is really lower.", "In a classical Monte Carlo (UppASD) the cooled state orders at 107 K, against 207 K in mean field. Since that state isn't the collinear order that was calculated, neither of its temperatures is given as a value.", "With the same couplings, quantum spins that all had one S would have mean-field and Curie–Weiss temperatures (S + 1)/S times as large as these classical ones. But the model's moments differ in size, and if the real spins do too, no such factor holds.", "The remaining notes are on the crystal's structure and ground state.", "The crystal's relaxation began in space group Cc with 20 atoms in the primitive cell, and didn't keep that symmetry.", "Started from a learned potential's guess instead, DFT relaxes the crystal into another form, with space group C2/m and 12.83 Å³ per atom, which is 21 meV per atom lower.", "The crystal lies 23 meV per atom above another structure of this formula, a measured one (COD 1532956) in space group P2_1/c.", "Against the structure on which the magnetic orders were first compared, the lowest one's relaxation shifts atoms by up to 0.29 Å."]}, "run_times": {"this_property": ["r²SCAN+U single point, 99 runs (spin-polarised): from 39 s (40 atoms, 48 k-points) to 6.3 min (80 atoms, 3×3×3 k-mesh) on 16 vCPUs, summing to 4.0 h.", "UppASD, classical Heisenberg Monte Carlo temperature scan with the model's ground state (8 spins and 48 couplings per cell, supercells of some thousands of spins): 22 s on 16 vCPUs (Intel Xeon).", "Together these used 63 vCPU-hours."]}}